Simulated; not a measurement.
{"formula": "V2Sb", "space_group": "I4/mmm", "property": "relaxed structure and formation energy", "method": {"name": "r²SCAN", "program": "dft", "known_error": "On magnetic metals in our tests, it missed measured formation enthalpies by 0.08 eV per atom and volumes by 2% on average. Its competing phases and elements may have used one too. Put on one zero, their energies agreed within 0.13 meV per atom in nine of ten, but about one magnetic run in fifty ended in another state."}, "notes": ["A learned potential took the relaxation's first steps, and DFT finished it. No distortion of lower symmetry was looked for, except any that an order of spins or orbitals brings, so the crystal may be unstable against one.", "The values with spin–orbit coupling rest on a further run, with no atom moved and the spins started along c. All the others leave it out.", "The hull is built from a list of measured and predicted phases of these elements, in the same method. Most of those were relaxed by a learned potential and then loosely by DFT, which in a few left the potential's cell as it was.", "In our tests the cohesive energies of 22 transition metals missed by 0.4 eV per atom on average, and a compound carries its elements' errors in proportion.", "The states at the Fermi level are averaged over about 0.1 eV.", "A label such as V1 counts that element's sites, in the structure's order.", "The formation energy is relative to bcc V and rhombohedral Sb.", "r²SCAN can give a metal moments that are too large, or that the real one lacks, and can choose the wrong order.", "r²SCAN's large moments on V made several metals' volumes over 5% too large in our tests."], "values": {"formation_energy_eV_per_atom": -0.277, "energy_above_hull_meV_per_atom": 0, "cohesive_energy_eV_per_atom": 4.24, "band_gap_eV": 0.0, "states_at_fermi_level_per_eV_per_atom": 0.38, "unenhanced_sommerfeld_coefficient_mJ_per_K2_per_mol_of_atoms": 0.9, "density_g_per_cm3": 6.79, "volume_Å3_per_atom": 18.22, "magnetic_order": "antiferromagnetic", "kind_of_order_is_decided_in_this_method": true, "net_moment_μB_per_formula_unit": 0.0, "formation_energy_with_spin_orbit_eV_per_atom": -0.276, "band_gap_with_spin_orbit_eV": 0.0, "states_at_fermi_level_with_spin_orbit_per_eV_per_atom": 0.38, "dimensions_of_bonding": 3, "is_polar": false, "nearest_neighbours_Å": {"V–V": 2.64, "V–Sb": 2.81}, "neighbours": {"V1": "8 V (4 at 2.64 and 4 at 2.93 Å) and 4 Sb at 2.81 Å [cuboctahedron]", "V2": "5 V (4 at 2.64 and 1 at 3.28 Å) and 5 Sb (1 at 2.85 and 4 at 2.94 Å)", "Sb": "9 V (4 at 2.81, 1 at 2.85 and 4 at 2.94 Å)"}, "shortest_distances_of_other_pairs_Å": {"Sb–Sb": 3.79}, "lowest_mixture_of_other_formulas": [{"formula": "V3Sb", "space_group": "Pm-3n", "share_of_atoms": 0.667, "formation_energy_eV_per_atom": -0.278, "structure_is_from": "the Materials Project"}, {"formula": "VSb", "space_group": "Cmcm", "share_of_atoms": 0.333, "formation_energy_eV_per_atom": -0.275, "structure_is_from": "the Materials Project"}], "energy_above_that_mixture_meV_per_atom": 0}, "structure": {"cell": {"a": 4.138, "c": 12.77}, "sites": [["V", "4c", 0, 0.5, 0], ["V", "4e", 0, 0, 0.1283], ["Sb", "4e", 0, 0, 0.3515]], "relaxed_in": "r²SCAN", "before_relaxation": {"source": "a calculated one from the Open Quantum Materials Database", "space_group": "I4/mmm", "cell": {"a": 4.077, "c": 12.48}, "sites": [["V", "4c", 0, 0.5, 0], ["V", "4e", 0, 0, 0.1183], ["Sb", "4e", 0, 0, 0.3477]]}}, "notes_on_the_results": {"notes": ["Learned potentials relaxed some other structures of this formula and put them higher, and DFT didn't calculate them. The nearest are in space groups P4/nmm and Pnma, and are estimated to lie about 120 and 125 meV per atom higher.", "The relaxed crystal is itself among the listed phases, one from OQMD."]}, "run_times": {"relaxation_and_ground_state": ["The learned potential PET-OMat, first guess at the structure, which DFT may not use (6 atoms): 16 s on 4 vCPUs (Intel Xeon).", "r²SCAN single point, 3 runs (spin-polarised): from 43 s (12 atoms, 196 k-points, light settings) to 3.1 min (6 atoms, 400 k-points, light settings) on 4 vCPUs (AMD EPYC), summing to 5.2 min.", "r²SCAN relaxation, 2 runs (spin-polarised): 11 s (6 atoms, 400 k-points, 6 steps) and 11 s (12 atoms, 243 k-points, 5 steps) on 16 vCPUs (AMD EPYC).", "r²SCAN single point, 10 runs: from 7 s (6 atoms, 400 k-points, light settings) to 21 s (6 atoms, 400 k-points, spin-polarised, light settings) on 4 vCPUs (AMD EPYC), summing to 2.6 min.", "r²SCAN single point, 5 runs (12 atoms, spin-polarised): from 11 s (200 k-points, light settings) to 12 s (392 k-points) on 16 vCPUs (AMD EPYC), summing to 59 s.", "r²SCAN single point with band energies (12 atoms, 392 k-points, bands at 121 k-points, spin-polarised): 23 s on 16 vCPUs (AMD EPYC).", "r²SCAN single point with density of states (12 atoms, 147 k-points, 1,176-point k-mesh for the density of states, spin-polarised): 18 s on 16 vCPUs (AMD EPYC).", "r²SCAN+SOC single point with density of states (12 atoms, 147 k-points, 1,176-point k-mesh for the density of states): 3.4 min on 16 vCPUs (AMD EPYC).", "Together these used 2.0 vCPU-hours."]}}